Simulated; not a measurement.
{"formula": "Ca2(C2O4)Cl2·2H2O", "space_group": "C2/m", "property": "point defect", "of": {"defect": "Cl vacancy"}, "method": {"name": "r²SCAN supercell at one k-point, searched from several starting structures in PBEsol, corrected for its size, and set against HSE06's band edges", "program": "VASP 6.6.1, with our DFT code for the band edges and the permittivity, and pydefect 0.10.1 for the correction", "known_error": "Seven anion vacancies' levels were 0.6 eV from measured ones on average; formation energies were 0.5 eV off for Schottky and Frenkel pairs, nearly all in halides, and a like calculation of neutral oxygen vacancies was 0.8 eV off."}, "notes": ["Charges from +3 to −1 were calculated, in a supercell of 64 atoms whose images lie 9.8 Å apart. There, at one mean-value k-point, away from Γ, VASP relaxed 15 defect structures with PBEsol, and then, with r²SCAN, the best at each charge that the defect held. A relaxation stops, often at its first step in the second functional, once it is predicted to gain under 4 meV more in the first or 8 meV in the second, and that gain is counted. One that runs out of steps may have up to 50 meV left. The size correction (after Kumagai and Oba) uses a static permittivity of 5.9 to 6.7 by axis.", "The remaining notes are on the crystal's structure and ground state.", "The gap in r²SCAN is typically 20 to 30% too narrow, by our tests."], "caution": "Some of these results are doubtful; see the notes after them.", "values": {"host_band_gap_eV": 5.26, "stable_charges": [1], "further_charges_may_be_stable": true, "transition_levels": [], "formation_energy_with_fermi_level_at_valence_band_top_eV": {"+1": -1.28}, "formation_energy_with_fermi_level_in_mid_gap_eV": 1.35, "growth_for_these_energies": {"chemical_potentials_from_elements_at_0_K_eV": {"Cl": -1.15}, "in_equilibrium_with": ["elemental C", "solid CO₂ from the Materials Project", "solid CaCO₃ from the Materials Project", "solid CaCl₂·4H₂O from the Materials Project", "solid CaCl₂·2H₂O (structure by analogy)"]}}, "structure": {"cell": {"a": 9.779, "b": 7.346, "c": 6.931, "beta": 130.84}, "sites": [["Ca", "4i", 0.1364, 0, 0.8866], ["H", "8j", 0.0903, 0.2722, 0.5282], ["C", "4g", 0, 0.3942, 0], ["O", "4h", 0, 0.1895, 0.5], ["O", "8j", 0.1108, 0.3178, 0.9916], ["Cl", "4i", 0.2362, 0, 0.3784]], "relaxed_in": "r²SCAN", "starting_structure": "a measured one from the Crystallography Open Database"}, "ground_state": {"method": "r²SCAN", "program": "our DFT code", "energy_above_hull_meV_per_atom": 2, "magnetic_order": "none"}, "notes_on_the_results": {"notes": ["Aligned by the mean electrostatic potential, HSE06's valence-band top lies 0.71 eV below r²SCAN's, and its conduction-band bottom 0.50 eV above r²SCAN's, whose gap is 4.06 eV with the supercell's settings. Unless it is said below, a deep level stays put while those edges move, so its depth changes by that edge's shift.", "At a charge of +1, its 2 nearest H (at first 2.16 Å away) move about 0.15 Å outwards. At a charge of +3, its 2 nearest H (at first 2.16 Å away) move about 0.1 Å outwards. At a charge of −1, one H atom nearby moves 1.5 Å towards the site, and then has 1 H at 0.76 Å, while one other H atom moves 1.5 Å towards the site.", "By these energies the crystal can't form from Cl₂, H₂ and O₂ at 1000 K and 1 bar (−1.20 eV for Cl, −0.71 eV for H and −1.10 eV for O), so, of the growths that its competing phases allow, the one that needs the least of those gases is taken, whether or not it is the best. These energies put the crystal 2 meV per atom above its competing phases of other formulas, which is within the functional's error, so it is taken as level with them, which narrows the chemical potentials' range or fixes them.", "These further numbers aren't settled. A state at a charge of 0 isn't counted, since a carrier might trap itself more deeply. If it is counted, then by r²SCAN's own states, at +3, +2, +1, 0 and −1, (+1/0) lies 1.40 eV inside the conduction band.", "At a charge of +3, but for the move of the valence-band top to HSE06's, holes are bound hardly more deeply than in the perfect crystal, if at all, and may lie on the host. So that charge isn't counted. At a charge of −1, but for the move of the conduction-band bottom to HSE06's, electrons are bound hardly more deeply than in the perfect crystal, if at all, and may lie on the host. So that charge isn't counted. Whether a charge more positive than +1 is stable isn't known, since that turns on an energy that this method can't give. Whether a charge more negative than +1 is stable isn't known, since that turns on an energy that this method can't give.", "These numbers aren't settled, and are only for information. With the Fermi level at the valence-band top, the formation energy came out at −2.31 eV at a charge of +3, −1.14 eV at +2 and 7.14 eV at −1. Counted from the valence-band top, the runs put the level (+3/+1) at 0.51 eV and the level (+1/−1) at 4.21 eV.", "With the Fermi level less than 1.28 eV above the valence-band top its energy is below zero, so it would form until it had pushed the Fermi level back.", "Only the nearest neighbours are listed, so longer bonds may be left out. HSE06 often makes so wide a gap too narrow, by a few tenths of an eV or, in the widest, by over 2 eV, so levels may lie further from one edge or both than is given, and one just inside the true gap may be missed. The edges' error also passes into the formation energies of charged states, and of those with a shallow or localised carrier."]}, "run_times": {"this_property": ["Our DFT code, r²SCAN single point (16 atoms, 45 k-points): 8 s on 4 vCPUs (AMD EPYC).", "Our DFT code, HSE06 single point with band energies (16 atoms, 3×3×3 k-mesh, bands at 5 k-points): 40 s on 16 vCPUs (AMD EPYC).", "Our DFT code, r²SCAN single point with band energies (16 atoms, 100 k-points, bands at 4 k-points): 12 s on 4 vCPUs (AMD EPYC).", "Our DFT code, r²SCAN DFPT Γ-point phonons, permittivity and Born charges with their ground state (16 atoms, 45 k-points, further k-points of its own for the field's response): 18 s on 16 vCPUs (AMD EPYC).", "pydefect, finite-size charge corrections, 17 runs: 2 to 4 s each on 4 vCPUs, summing to 42 s.", "Its runs, timed or not, include those on the perfect crystal, and any on an element, but not those behind its hull of competing phases."]}}